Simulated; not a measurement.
{"formula": "Ba9Sn3N2", "space_group": "P-3m1", "property": "Mössbauer parameters", "of": {"nucleus": "119Sn"}, "method": {"name": "r²SCAN", "program": "dft", "known_error": "In our tests its isomer shifts missed 27 measured ones by 0.12 mm/s on average, and its splittings were typically a quarter off, and too large for tin(II)."}, "notes": ["The parameters are for atoms at rest. Velocities are for the γ ray of 23.87 keV. The splitting has the sign of eQVzz, for the excited level's tabulated quadrupole moment Q of −132 mb (Stone, IAEA, INDC(NDS)-0833, 2021). A site's number counts its element's sites in the structure's order.", "The isomer shift is against CaSnO₃ or SnO₂, from the density at the nucleus by a straight line that is fitted to the measured shifts of 27 sites. How well it ranks similar crystals hasn't been tested.", "Spin–orbit coupling is left out, which can move the gradients at and beside Sn. In our tests it moved some heavy elements' by next to nothing, and Bi's in Bi₂Se₃ by over half."], "caution": "The crystal's structure or ground state is in some doubt; see the notes after the results.", "values": {"sites": {"Sn1": {"isomer_shift_mm_per_s": 1.86, "quadrupole_splitting_mm_per_s": -0.12, "Vzz_1e21_V_per_m2": 1.41, "asymmetry": 0, "Vzz_axis": "along c"}, "Sn2": {"isomer_shift_mm_per_s": 1.88, "quadrupole_splitting_mm_per_s": 0.04, "Vzz_1e21_V_per_m2": -0.49, "asymmetry": 0, "Vzz_axis": "along c"}}, "mean_isomer_shift_mm_per_s": 1.88}, "structure": {"cell": {"a": 7.828, "c": 9.646}, "sites": [["Ba", "3e", 0.5, 0, 0], ["Ba", "6i", 0.1748, 0.8252, 0.3229], ["Sn", "1a", 0, 0, 0], ["Sn", "2d", "1/3", "2/3", 0.665], ["N", "2d", "1/3", "2/3", 0.1831]], "relaxed_in": "r²SCAN", "starting_structure": "a calculated one from the Alexandria database"}, "ground_state": {"method": "r²SCAN", "program": "dft", "energy_above_hull_meV_per_atom": 0, "magnetic_order": "none"}, "notes_on_the_results": {"notes": ["By Löwdin's projections, Sn1's valence shell holds 1.42 s and 3.21 p electrons, of which the p orbital along the axis of Vzz holds 1.07 electrons, and the two across it 1.07 each on average; Sn2's valence shell holds 1.43 s and 3.19 p electrons, of which the p orbital along the axis of Vzz holds 1.06 electrons, and the two across it 1.06 each on average. These counts move charge from anions to cations, so they compare only between sites with like neighbours, and to about 0.03 electron. In our tests an imbalance of under 0.2 electron followed the gradient poorly. In a few test crystals an s electron was worth about +3.6 mm/s of shift, and a p electron −0.4.", "The remaining notes are on the crystal's structure and ground state.", "The ground state's bands, in r²SCAN, touch or overlap only slightly, and that functional can close a real gap."]}, "run_times": {"this_property": ["r²SCAN single point with electric field gradients, 2 runs (14 atoms): 11 s (240 k-points) and 16 s (448 k-points) on 16 vCPUs (AMD EPYC).", "r²SCAN single point (14 atoms, 240 k-points): 14 s on 16 vCPUs (AMD EPYC).", "Together these used 11 vCPU-minutes."]}}